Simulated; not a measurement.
{"formula": "MgTi3Ni4", "space_group": "R-3m", "property": "magnetic ground state among collinear orders", "method": {"name": "r²SCAN", "program": "dft", "known_error": "On metals of V to Ni other than oxides and halides in our tests, it told rightly whether a magnet has a net moment or is an antiferromagnet in 82 of 96, made strong magnets' net moments 14% too large on average, and gave moments to 13 of 22 that have no magnetic order. Its competing phases and elements may have used any of our builds. Put on one zero, their energies agreed within 0.13 meV per atom in nine of ten, but about one magnetic run in fifty ended in another state."}, "notes": ["The moments are spins alone, and a site's is that within a sphere whose radius is about 0.4 of its atom's shortest bond.", "A label such as Ti2 counts that element's sites, in the structure's order.", "Plain r²SCAN's moments in the antiferromagnetic metals that we tested were about right where the measured ones are large, but 1 to 2 μB too high where those are about 2 μB or less. Plain r²SCAN also gives moments, small or large, to many metals that have no magnetic order."], "caution": "Some of these results are doubtful; see the notes after them.", "values": {"magnetic_order": "antiferromagnetic", "kind_of_order_is_decided_in_this_method": false, "net_moment_μB_per_formula_unit": 0.0, "site_moments_μB": {"Ti2": [0.07, -0.07], "Ni1": [0.2, -0.2], "Ni2": [0.03, -0.03]}, "list_of_orders": [{"order": "the ground state's order (spins opposed in all of the Ni1–Ni1 pairs at 2.81 Å)", "energy_meV_per_magnetic_atom": -1.2}, {"order": "no moments", "energy_meV_per_magnetic_atom": 0}]}, "structure": {"cell": {"a": 4.229, "c": 20.882}, "sites": [["Mg", "3a", 0, 0, 0], ["Ti", "3b", 0, 0, 0.5], ["Ti", "6c", 0, 0, 0.2535], ["Ni", "6c", 0, 0, 0.1334], ["Ni", "6c", 0, 0, 0.3835]], "relaxed_in": "r²SCAN", "starting_structure": "a calculated one from the Alexandria database"}, "ground_state": {"method": "r²SCAN", "program": "dft", "energy_above_hull_meV_per_atom": 45}, "notes_on_the_results": {"notes": ["By their coarse meshes of k-points, the list's energies can be several meV off.", "The magnetic order is undecided, since the lowest states are too close to rank with confidence. The values are for one of them. Spins are opposed in all of the Ni1–Ni1 pairs at 2.81 Å. The spins form alternating (012) layers, 1.6 to 1.8 Å apart. Only some starts reach its moments, and DFT often gives such a metal moments that the real one lacks, so this one's may not be real.", "This is the lowest state found from ten collinear starts. The list's distances and energies, per magnetic atom, are from rougher runs with fewer k-points, on the structure relaxed from parallel spins. With the full k-points, and relaxed only where that promised a gain, this state lies 0.8 meV per magnetic atom below the state without moments. Relaxing this order promised next to no gain, so its structure is the one to which the parallel start relaxed. The atoms that count as magnetic here are half of the Ni."]}}